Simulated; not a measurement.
{"formula": "TiTaSe4", "space_group": "P2/m", "property": "optical response and colour of a metal", "method": {"name": "r²SCAN+rVV10", "program": "dft", "known_error": "In our tests on 21 metals, its reflectance near 633 nm missed the measured one by 4 percentage points in the median, but by 19 to 28 in copper, TiN and AuAl₂, and in an earlier test by 38 in VN."}, "notes": ["The spectrum is that of independent particles, without local fields or spin–orbit coupling. The free electrons' damping isn't calculated, but taken as 0.1 eV. The transitions between bands are smeared by 0.1 eV, and their lifetimes, which would smooth peaks and dips, are left out.", "A reflectance is a flat surface's at normal incidence, and the colour is that of its mirror reflection in daylight. They and ε are means over polarisations. The film is free-standing and has that mean ε, and the sunlight is AM1.5G. The sphere is far smaller than the wavelength, and a value for a range is a mean over photon energy. The dip is the lowest clear local minimum from 390 to 750 nm, and its place is only rough.", "Local fields would change ε most for light polarised perpendicular to its layers.", "The lowest plasmon is taken as the first energy at which ε₁ rises through zero with an ε₂ under 2, or under 5 if that zero is sharp. The strongest peak of energy loss can lie far higher. Over 8 eV ε₁ often grazes zero, so the plasmon can be many eV wide, and another zero could have counted. Its energy hasn't been tested against measurement."], "structure": {"cell": {"a": 6.097, "b": 3.512, "c": 6.664, "beta": 107.49}, "sites": [["Ti", "1a", 0, 0, 0], ["Ta", "1e", 0.5, 0.5, 0], ["Se", "2m", 0.248, 0, 0.7494], ["Se", "2n", 0.2458, 0.5, 0.2462]], "relaxed_in": "r²SCAN+rVV10", "starting_structure": "a calculated one from the Alexandria database"}, "values": {"unscreened_plasma_energy_of_free_electrons_eV": 3.43, "least_unscreened_plasma_energy_over_polarisations_eV": 1.07, "polarisation_of_plasmon_and_onset": "in the direction in which the crystal conducts best", "lowest_plasmon_eV": 20.01, "interband_onset_eV": null, "reflectance_percent": {"450 nm": 21, "550 nm": 29, "633 nm": 45, "650 nm": 46}, "permittivity_at_633_nm": {"ε1": -0.16, "ε2": 6.0}, "dip_in_reflectance": {"wavelength_nm": 460, "reflectance_percent": 21}, "interband_ε2": {"0.5 eV": 17, "0.75 eV": 11, "1 eV": 9.8, "1.25 eV": 13, "1.5 eV": 14, "2 eV": 5.4, "3 eV": 4.0, "5 eV": 8.7}, "plasmonic_quality_−ε1/ε2_at_633_nm": 0.03, "colour_CIELAB": {"L*": 63, "a*": 13, "b*": 16, "C*": 21}, "sunlight_absorbed_by_an_opaque_piece_percent": 59, "daylight_through_a_10_nm_film_percent": 65, "width_of_hyperbolic_range_eV": 0.27, "absorption_of_a_small_sphere_in_water_um2_per_um3": {"400 to 700 nm": 18, "700 to 1350 nm": 6.7}, "mean_interband_ε2_from_800_to_2500_nm": 13}, "ground_state": {"method": "r²SCAN+rVV10", "program": "dft", "energy_above_hull_meV_per_atom": 10, "magnetic_order": "none"}, "notes_on_the_results": {"notes": ["The free electrons' plasma energy is 3.43 eV (4.3 along b, 4.0 along a and 1.1 perpendicular to the ab plane). The plasmon is given for light polarised in the direction in which the crystal conducts best. That polarisation's ε₁ first rises through zero at 2.30 eV, but with an ε₂ of 3.6 that is too damped to count as a plasmon. With such a loss a zero counts only if its width is under a fifth of its energy, and this one's width is 0.57 eV. The lowest zero that is sharp, or has little loss, is the plasmon at 20.01 eV.", "Up to 8 eV, the mean ε₂ of the transitions between bands has local peaks of 17 at 0.6 eV, 14 at 1.4 eV and 10 at 4.5 eV. For light polarised in the direction in which the crystal conducts best, the ε₂ of the transitions between bands is already over 1 at 0.3 eV, the lowest energy that is looked at, so no onset is given. A clear window, in which it stays under 1 just above the plasmon, is looked for only where the plasmon lies under 5 eV.", "At 633 nm, by axis, ε is −4.6 + 7.5i along b, −4.1 + 6.5i along a and 8.2 + 4.2i perpendicular to the ab plane. Depending on the polarisation, the reflectance runs from 27 to 54%, a contrast of 28 points by the unrounded values.", "Between 0.5 and 5 eV, a small sphere of it in water absorbs with its most prominent peak at 2.15 eV, where its cross-section for each volume is 31 μm² per μm³ and ε is −2.1 + 4.5i for the polarisation that absorbs most. By 5 eV that cross-section has risen further, to 42. The sphere's plasmon needs ε₁ near −3.5 and a small ε₂.", "From 0.37 eV to 0.64 eV the crystal is hyperbolic: ε₁ is negative for one polarisation and positive for another, and in both larger in size than ε₂. The loss matters least at 0.40 eV, where ε is −76 + 41i along b and 3.5 + 1.9i perpendicular to the ab plane. Its lower end is set by the positive ε₁, and just beyond it ε is 2.0 + 2.5i perpendicular to the ab plane. Its upper end is set by the negative ε₁, and just beyond it ε is −25 + 25i along b.", "The remaining notes are on the crystal's structure and ground state.", "Another structure of this formula, one from the Materials Project in space group P2/m too but with its atoms arranged differently, lies 8 meV per atom below the crystal."]}, "run_times": {"this_property": ["r²SCAN+rVV10 single point with independent-particle optics (6 atoms, 420 k-points, 210-point k-mesh for the optics, 95 bands, k·p interpolation between the k-points): 1.7 min on 4 vCPUs (AMD EPYC)."]}}